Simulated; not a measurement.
{"formula": "BaPdSnGe2", "space_group": "I4mm", "property": "electric field gradients and quadrupole couplings", "method": {"name": "r²SCAN", "program": "our DFT code", "known_error": "In our tests on 74 crystals, 83 quadrupole couplings of various elements lay typically 10% from the measured ones, and within 25% four times in five, though small ones can be far off."}, "notes": ["The gradients are for atoms at rest. Vzz is the tensor's principal value of largest size. A coupling is the size of eQVzz/h, for the isotope's tabulated quadrupole moment Q (Stone, IAEA, INDC(NDS)-0833, 2021).", "Spin–orbit coupling is left out, which can move the gradients at and beside Sn. In our tests it moved some heavy elements' by next to nothing, and Bi's in Bi₂Se₃ by over half.", "The gradient at Pd is what is left of large parts that cancel. In our repeats of gradients over 0.3 × 10²¹ V/m² that passed our other checks, our DFT code's and VASP's sizes differed by over a quarter at 3 of 36 sites of Pd and 12 of 55 of Pt."], "caution": "Some of these results are doubtful; see the notes after them.", "structure": {"cell": {"a": 4.731, "c": 10.586}, "sites": [["Ba", "2a", 0, 0, 0], ["Pd", "2a", 0, 0, 0.3473], ["Sn", "2a", 0, 0, 0.6059], ["Ge", "4b", 0, 0.5, 0.2559]], "relaxed_in": "r²SCAN", "starting_structure": "a calculated one from the Open Quantum Materials Database"}, "values": {"sites": {"Ba": {"Vzz_1e21_V_per_m2": 0.93, "asymmetry": 0.0, "Vzz_axis": "along c (towards a neighbouring Pd)", "isotope": "137Ba", "quadrupole_coupling_size_MHz": 5.33, "highest_NQR_line_MHz": 2.66}, "Pd": {"Vzz_1e21_V_per_m2": -0.65, "asymmetry": 0.0, "isotope": "105Pd", "quadrupole_coupling_size_MHz": 10.3, "highest_NQR_line_MHz": 3.1}, "Sn": {"Vzz_1e21_V_per_m2": -6.66, "asymmetry": 0.0}, "Ge": {"Vzz_1e21_V_per_m2": 9.68, "asymmetry": 0.32, "isotope": "73Ge", "quadrupole_coupling_size_MHz": 45.9, "highest_NQR_line_MHz": 7.58}}}, "ground_state": {"method": "r²SCAN", "program": "our DFT code", "energy_above_hull_meV_per_atom": 21, "magnetic_order": "none"}, "notes_on_the_results": {"notes": ["At Ba, a coarser mesh of k-points changes the gradient by 6%.", "At Pd, Sn and Ge, a coarser mesh of k-points may change the gradient by up to a quarter, or by 0.04 × 10²¹ V/m² where it is small."]}, "run_times": {"this_property": ["Our DFT code, r²SCAN single point with electric field gradients, 2 runs (5 atoms): 30 s (1,600 k-points) and 56 s (3,456 k-points) on 4 vCPUs (AMD EPYC)."]}}